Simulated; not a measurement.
{"formula": "Al2AsP", "space_group": "P-4m2", "property": "point defect", "of": {"defect": "interstitial As"}, "method": {"name": "HSE06 supercell at one k-point, with the atoms held where r²SCAN left them after a search in PBEsol, and corrected for its size", "program": "VASP 6.6.1, with our DFT code for the band gap and the permittivities, and pydefect 0.10.1 for the correction"}, "notes": ["Charges from +3 to −3 were calculated, in a supercell of 48 atoms whose images lie 10.4 Å apart. There, at one mean-value k-point, away from Γ, VASP relaxed 57 defect structures with PBEsol, and then, with r²SCAN, the best at each charge that the defect held. A relaxation stops, often at its first step in the second functional, once it is predicted to gain under 4 meV more in the first or 8 meV in the second, and that gain is counted. One that runs out of steps may have up to 50 meV left. The size correction (after Kumagai and Oba) uses a static permittivity of 9.8 to 9.9 by axis.", "Each charge's spin was chosen at a k-point that splits degenerate levels, and in PBEsol unless another came close there, so a higher one may be the true one. Only its likeliest places were calculated, so a lower one may have been missed. Only the nearest neighbours are listed, so longer bonds may be left out.", "The remaining notes are on the crystal's structure and ground state.", "The gap in r²SCAN is typically 20 to 30% too narrow, by our tests."], "caution": "Some of these results are doubtful; see the notes after them.", "values": {"host_band_gap_eV": 1.92, "stable_charges": [3, 1, 0, -1], "further_charges_may_be_stable": true, "transition_levels": [{"charges": "+3/+1", "above_valence_band_eV": 0.18, "below_conduction_band_eV": 1.74}, {"charges": "+1/0", "above_valence_band_eV": 1.12, "below_conduction_band_eV": 0.8}, {"charges": "0/-1", "above_valence_band_eV": 1.17, "below_conduction_band_eV": 0.75}]}, "structure": {"cell": {"a": 3.943, "c": 5.578}, "sites": [["Al", "2g", 0, 0.5, 0.2581], ["As", "1a", 0, 0, 0], ["P", "1c", 0.5, 0.5, 0.5]], "relaxed_in": "r²SCAN", "starting_structure": "a calculated one, made by putting other elements into a structure from the Materials Project or the Crystallography Open Database and relaxing it with the learned potential PET-OMat"}, "ground_state": {"method": "r²SCAN", "program": "our DFT code", "energy_above_hull_meV_per_atom": 7, "magnetic_order": "none"}, "notes_on_the_results": {"notes": ["VASP then ran HSE06 on nine of the defect's structures and on the perfect cell, with the atoms held. Those are the states that were stable in r²SCAN or might become so, and the hybrid hasn't tested any other charge. The valence-band top is the perfect cell's highest level, moved by r²SCAN's step from its k-point to the true top, and the gap of 1.9 eV is HSE06's by our DFT code.", "As the Fermi level rises through the gap, the defect's charge goes from +3 to +1, then 0, then −1. (+3/+1) lies 0.18 eV above the valence-band top and 1.74 eV below the conduction-band bottom. It takes more than one electron at once (negative U), and there the charge +2 lies 0.11 eV higher. (+1/0) lies 1.12 eV above the valence-band top and 0.80 eV below the conduction-band bottom. (0/−1) lies 1.17 eV above the valence-band top and 0.75 eV below the conduction-band bottom.", "Counting from the valence-band top, the study from r²SCAN's energies, in the same gap, has (+3/+1) at 0.25 eV; (+1/0) at 0.95 eV; (0/−1) at 1.19 eV.", "At a charge of −1, it has 4 Al at 2.42 to 2.48 Å, and one P atom has moved 3.3 Å away from it. At a charge of 0, with one unpaired electron and 67% of the atoms' spin on two P, it has 4 Al at 2.45 Å, and one P atom has moved 3.3 Å away from it. At a charge of +1, it has 4 Al at 2.36 to 2.48 Å, and one P atom has moved 3.9 Å away from it. At a charge of +3, it has 4 Al at 2.66 to 2.69 Å, 2 P at 2.74 to 2.78 Å and 4 As at 2.76 to 2.80 Å.", "That near the valence-band top, and at so high a charge, (+3/+1) may not lie in the gap at all, given the error of the correction for the cell's size. The search stops at a charge of +3, though the defect has more electrons to lose. So a level may be missing where the Fermi level is low. At charges of +3, +1, −1 and −3, 15 of the structures began with this As exchanged with a nearby P. Low-lying results were relaxed at neighbouring charges too. The promising ones were relaxed with r²SCAN too, and were to count only where they lay over 0.05 eV below the best other structure. In VASP's runs with r²SCAN, those led to a lower structure than the rest of the search did, by 0.23 eV at 0 and 0.25 eV at −1. At +1, 0 and −1 the hybrid was run both on the best of those structures and on the best other one, and took the lower by its own energies. At +1 that is the first of the two, which isn't r²SCAN's choice. At +1, 0 and −1 this As has taken the place of one P, and lies 0.09 to 0.15 Å from that site. So the defect is there really As on P's site, with an interstitial P 3.36 to 4.09 Å away. At +1 that P has 1 Al at 2.22 Å and 2 As at 2.33 Å. At 0 that P is bonded to one of the host's P, at 2.11 Å. At −1 that P is bonded to one of the host's P, at 2.18 Å. No barrier between the forms was calculated, so a higher one may persist, with other levels. Not every stable charge has that form, and a level between two forms holds only in equilibrium, since the atoms have to change places. At +1 a structure with this As on P's site and one with it sharing Al's site are about equally low, so which of them the defect takes is uncertain. The distortions that might trap a carrier at −1 were sought only on the As and the atoms nearest it, which needn't include the displaced P. Once this As has the site of one P, and that atom lies about 4.3 Å away or more, the two are taken as separate defects, and aren't counted here. Those may together cost less.", "The charge 0 is stable by only 0.02 eV, which is within this method's error, so it may not be stable at all.", "Another form of this crystal is 3 meV per atom lower, so this one may be unstable to a distortion that this supercell can't hold."], "on_the_method": {"known_error": "This sort of defect wasn't checked systematically, but donors' levels deeper than 0.1 eV were 0.3 eV from measured ones on average, and anion vacancies' 0.5 eV."}}, "run_times": {"this_property": ["Our DFT code, r²SCAN single point (4 atoms, 96 k-points): 5 s on 4 vCPUs (AMD EPYC).", "Our DFT code, HSE06 single point (4 atoms, 108 k-points): 10 s on 16 vCPUs (AMD EPYC).", "Our DFT code, r²SCAN single point with band energies (4 atoms, 216 k-points, bands at 4 k-points): 6 s on 4 vCPUs (AMD EPYC).", "Our DFT code, r²SCAN DFPT Γ-point phonons, permittivity and Born charges with their ground state (4 atoms, 245 k-points, 700-point k-mesh for the density and further k-points of its own for the field's response): 57 s on 4 vCPUs (AMD EPYC).", "pydefect, finite-size charge corrections, 78 runs: 2 to 4 s each on 4 vCPUs, summing to 3.2 min.", "Its runs, timed or not, include those on the perfect crystal, and the semilocal search for the defect's structures."]}}